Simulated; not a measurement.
{"formula": "La12AgAl3", "space_group": "P4/mmm", "property": "Bader charges", "method": {"name": "r²SCAN, with Bader's analysis of the density", "program": "our DFT code", "known_error": "In our tests on over 100 crystals, our DFT code's and VASP's mean charges of an element differed by 0.01 e in the median, and by about 0.3 e at most, in perchlorates, where our DFT code's match a calculation with all the electrons."}, "notes": ["A Bader charge is not an oxidation state: in a salt it's usually smaller, and in an alloy it also counts how the atoms share the space.", "Our own script averages the atoms' charges, and gives any maximum of the density on a bond between two like atoms of a non-metal or metalloid to those atoms.", "Electrons between the atoms, as in an electride, count as an atom's unless the density has a maximum there."], "values": {"mean_charges_e": {"La": 0.52, "Ag": -1.51, "Al": -1.58}, "mean_basin_volumes_Å3": {"La": 29.4, "Ag": 35.3, "Al": 36.1}}, "structure": {"cell": {"a": 4.986, "c": 19.955}, "sites": [["La", "1a", 0, 0, 0], ["La", "1b", 0, 0, 0.5], ["La", "2g", 0, 0, 0.2492], ["La", "4i", 0, 0.5, 0.1272], ["La", "4i", 0, 0.5, 0.3751], ["Ag", "1c", 0.5, 0.5, 0], ["Al", "1d", 0.5, 0.5, 0.5], ["Al", "2h", 0.5, 0.5, 0.2483]], "relaxed_in": "r²SCAN", "starting_structure": "a calculated one from the Alexandria database"}, "ground_state": {"method": "r²SCAN", "program": "our DFT code", "energy_above_hull_meV_per_atom": 59, "magnetic_order": "none"}, "run_times": {"this_property": ["Our DFT code, r²SCAN single point with Bader charges (16 atoms, 484 k-points): 32 s on 16 vCPUs (AMD EPYC)."]}}